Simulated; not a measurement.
{"series": "The residual resistivity of Al2La (C15) with defects, about 6 for each 100 of all the crystal's sites", "what_changes": "the defect", "about": "These values are gathered from the members' own records, and the series may have further members that aren't given here. A pair of members is compared in the methods that have both. The methods disagree on it if two put it in opposite orders, each by more than any stated margin, and it's otherwise too close to tell if one is within that margin. Signs are counted likewise. A percentage is null where the mean size is within the margin. Agreement between methods doesn't show that they're right.", "quantities": [{"quantity": "the residual resistivity, in µΩ·cm", "methods_and_checks": ["The Kubo–Greenwood formula on plane-wave DFT in VASP, with our own extrapolation from an added scattering rate η to none, in three random supercells of about 200 sites, with their atoms at rest after relaxations by a learned potential and then PBEsol. The cells' scatter leaves a value unsure by several per cent or more, in all the methods alike, so close members' order is unsure. We didn't calculate whether a crystal would hold so much disorder. We compared about 680 of our results with about 3 defects for each 100 sites, in PBEsol, with the dilute limit by another method and program, which they needn't match exactly. In hosts with ample carriers, about 530 defects with no spin gave a median of 0.99 times that limit, with four fifths between 0.78 and 1.22 times, and all between 0.3 and 2.5. Another 70 weak scatterers, whose limit is under 5 µΩ·cm, gave 0.8 to 2.3 times, and 34 that were run with spin 0.2 to 1.9. In semimetals and other hosts with few carriers, 46 gave 0.1 to 3.3 times. That leaves out the cases that we call unresolved and ten whose guests lay in another place, and no larger amount was compared. The functionals share these errors, so their spread is no bound on them. This method narrowly passed its lab check on crystals. r²SCAN (or PBEsol, for three with moments) was off by a factor of 1.32 on average, where our limit for passing is 1.35, against the measured residual resistivities of 21 crystals with 2 to 26% of vacancies or solutes. It gave 0.6 to 1.3 times the measured value, but 3.5 times for one nitride whose perfect crystal is unstable. It put in the right order all ten pairs that differ only in amount, and whose measured values differ by over 20%. None had interstitials or exchanged atoms, and none was of NiAl, TiN, Ru, Mo, Rh or Ir."], "members": [{"member": "Al on sites of La", "note": "The perfect crystal should give zero, but gives 9.8 µΩ·cm in PBEsol and 10 µΩ·cm in LDA, as the fit can take low transitions between a crystal's own bands for scattering. This value may be too high by about as much.", "r²SCAN": 93.8, "PBEsol": 91.7, "LDA": 90.8}, {"member": "La on sites of Al", "note": "It rests on only 2 of the three cells.", "r²SCAN": 144.0, "PBEsol": 130.0, "LDA": 127.0}, {"member": "vacancies on sites of Al", "note": "The perfect crystal should give zero, but gives 9.8 µΩ·cm in PBEsol and 10 µΩ·cm in LDA, as the fit can take low transitions between a crystal's own bands for scattering. This value may be too high by about as much.", "r²SCAN": 105.0, "PBEsol": 96.4, "LDA": 95.1}, {"member": "vacancies on sites of La", "note": "The perfect crystal should give zero, but gives 9.8 µΩ·cm in PBEsol and 10 µΩ·cm in LDA, as the fit can take low transitions between a crystal's own bands for scattering. This value may be too high by about as much.", "r²SCAN": 101.0, "PBEsol": 98.3, "LDA": 97.0}], "agreement": {"margin": 2.0, "all methods": {"on_each_member's_sign": {"agree": 4, "disagree": 0}, "on_each_pair's_order": {"agree": 5, "disagree": 0, "too_close_to_tell": 1}}, "PBEsol against r²SCAN": {"on_each_member's_sign": {"agree": 4, "disagree": 0}, "on_each_pair's_order": {"agree": 5, "disagree": 0, "too_close_to_tell": 1}, "mean_difference": -6.85, "mean_absolute_difference_as_percent_of_the_mean_size": 6.2, "mean_absolute_difference_in_changes_between_members_as_percent_of_their_mean_size": 26.9}, "LDA against r²SCAN": {"on_each_member's_sign": {"agree": 4, "disagree": 0}, "on_each_pair's_order": {"agree": 5, "disagree": 0, "too_close_to_tell": 1}, "mean_difference": -8.48, "mean_absolute_difference_as_percent_of_the_mean_size": 7.6, "mean_absolute_difference_in_changes_between_members_as_percent_of_their_mean_size": 31.0}}}]}